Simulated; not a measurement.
{"formula": "Fe3Al4", "space_group": "I4/mmm", "property": "magnetic ground state among collinear orders", "method": {"name": "r²SCAN", "program": "dft", "known_error": "On metals of V to Ni other than oxides and halides in our tests, it told rightly whether a magnet has a net moment or is an antiferromagnet in 82 of 96, made strong magnets' net moments 14% too large on average, and gave moments to 13 of 22 that have no magnetic order. Its competing phases and elements may have used any of our builds. Put on one zero, their energies agreed within 0.13 meV per atom in nine of ten, but about one magnetic run in fifty ended in another state."}, "notes": ["The moments are spins alone, and a site's is that within a sphere whose radius is about 0.4 of its atom's shortest bond.", "A label such as Fe1 counts that element's sites, in the structure's order.", "The polarisation is averaged over about 0.1 eV.", "Moments that are too large can reverse the polarisation's sign, as they do in iron.", "r²SCAN puts the magnetic metals Cr, Fe and Co too low in energy beside many of their compounds, so one that has been made can seem unstable, most of all where that element is among its competing phases.", "In our tests r²SCAN made most magnetic metals' net moments too large, a few by over half. A weak moment can be several times too large, and even a large one may not be real."], "caution": "Some of these results are doubtful; see the notes after them.", "values": {"magnetic_order": "ferromagnetic", "kind_of_order_is_decided_in_this_method": false, "net_moment_μB_per_formula_unit": 4.18, "magnetisation_T": 0.55, "site_moments_μB": {"Fe1": -0.1, "Fe2": 2.42, "Al1": -0.07}, "spin_polarisation_at_fermi_level_percent": 14, "list_of_orders": [{"order": "the ground state's order", "energy_meV_per_magnetic_atom": -0.9}, {"order": "parallel spins", "energy_meV_per_magnetic_atom": 0}, {"order": "spins opposed in 1/4 of the Fe2–Fe2 pairs at 2.48 Å, half of the Fe1–Fe1 pairs at 3.01 Å and none of the Fe1–Fe2 pairs at 5.57 Å", "energy_meV_per_magnetic_atom": 134}, {"order": "spins opposed in all of the Fe2–Fe2 pairs at 2.48 Å (1.8 μB on only 2/3 of the Fe)", "energy_meV_per_magnetic_atom": 439}]}, "structure": {"cell": {"a": 3.006, "c": 19.705}, "sites": [["Fe", "2a", 0, 0, 0], ["Fe", "4e", 0, 0, 0.2826], ["Al", "4e", 0, 0, 0.1501], ["Al", "4e", 0, 0, 0.4345]], "relaxed_in": "r²SCAN", "starting_structure": "a calculated one from the Alexandria database"}, "ground_state": {"method": "r²SCAN", "program": "dft", "energy_above_hull_meV_per_atom": 55}, "notes_on_the_results": {"notes": ["By their coarse meshes of k-points, the list's energies can be several meV off.", "The crystal lies 55 meV per atom above another structure of this formula, one built by analogy with a form of Fe₃Ga₄, in space group C2/m.", "The magnetic order is undecided, since the lowest states are too close to rank with confidence. One of them has opposed spins and no net moment, and the values are for another.", "No state is clearly lower than this one, of those found from 16 collinear starts. The list's distances and energies, per magnetic atom, are from rougher runs with fewer k-points, on the structure relaxed from parallel spins. With the full k-points, and relaxed only where that promised a gain, the best other state lies 1.9 meV per magnetic atom higher. The list leaves out further states, from +223 up. The atoms that count as magnetic here are 2/3 of the Fe."]}}